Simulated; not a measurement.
{"formula": "SrCa2Zn", "space_group": "Immm", "property": "electric field gradients and quadrupole couplings", "method": {"name": "r²SCAN", "program": "dft", "known_error": "In our tests on 74 crystals, none a known magnet or with a U, 83 quadrupole couplings lay typically 10% from the measured ones, but small ones can be far off, and in four salts with nearly degenerate d orbitals Fe's Mössbauer splittings were mostly 1.6 to 3 times too large."}, "notes": ["The gradients are for atoms at rest. Vzz is the tensor's principal value of largest size. A coupling is the size of eQVzz/h, for the isotope's tabulated quadrupole moment Q (Stone, IAEA, INDC(NDS)-0833, 2021).", "The gradients are those of the magnetic state, whose order, uneven filling of the orbitals or slight distortion can give a site a gradient or an asymmetry that the structure's symmetry forbids. Where it makes a site's atoms differ, the largest is given. An NQR line leaves out the hyperfine field of that order, which would split it."], "caution": "Some of these results are doubtful; see the notes after them.", "structure": {"cell": {"a": 3.894, "b": 5.981, "c": 12.424}, "sites": [["Sr", "2a", 0, 0, 0], ["Ca", "4j", 0.5, 0, 0.3072], ["Zn", "2c", 0.5, 0.5, 0]], "relaxed_in": "r²SCAN", "starting_structure": "a calculated one from the Alexandria database"}, "values": {"sites": {"Sr": {"Vzz_1e21_V_per_m2": -3.4, "asymmetry": 0.39, "isotope": "87Sr", "quadrupole_coupling_size_MHz": 25.0, "highest_NQR_line_MHz": 4.12}, "Ca": {"Vzz_1e21_V_per_m2": 1.59, "asymmetry": 0.07, "isotope": "43Ca", "quadrupole_coupling_size_MHz": 1.57, "highest_NQR_line_MHz": 0.336}, "Zn": {"Vzz_1e21_V_per_m2": -2.5, "asymmetry": 0.44, "Vzz_axis": "along b", "isotope": "67Zn", "quadrupole_coupling_size_MHz": 7.36, "highest_NQR_line_MHz": 2.13}}}, "ground_state": {"method": "r²SCAN", "program": "dft", "energy_above_hull_meV_per_atom": null, "magnetic_order": "antiferromagnetic"}, "notes_on_the_results": {"notes": ["At Sr and Ca, a coarser mesh of k-points may change the gradient by up to a quarter, or by 0.04 × 10²¹ V/m² where it is small.", "The remaining notes are on the crystal's structure and ground state.", "Each spin is spread over several atoms or lies between them. The spin density's absolute value adds up to 0.80 μB per formula unit, and the moments within atomic spheres, without their signs, to 0.05. The state that counts as parallel spins has a net moment of 0.28 μB per formula unit, though part of that state's own spin density is opposed, so that its absolute value adds up to 0.46. DFT often gives a metal weak moments that the real one lacks, so this one's may not be real."]}, "run_times": {"this_property": ["r²SCAN single point with electric field gradients, 2 runs (8 atoms, spin-polarised): 3.1 min (1,458 k-points) and 13 min (735 k-points) on 16 vCPUs (Intel Xeon).", "r²SCAN single point with electric field gradients (8 atoms, 1,458 k-points, spin-polarised): 10 min on 32 vCPUs (Intel Xeon).", "r²SCAN single point with electric field gradients (8 atoms, 735 k-points, spin-polarised): 9.6 min on 4 vCPUs (Intel Xeon).", "Together these used 11 vCPU-hours."]}}